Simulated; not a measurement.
{"formula": "BaSrCoWO6", "space_group": "R3m", "property": "altermagnetism and spin splitting", "method": {"name": "r²SCAN+U (U = 2.3 eV on Co and 3 eV on W)", "program": "dft", "known_error": "Its classing of a given order agreed with a second analysis for all 137 antiferromagnets in our tests, so it is as sure as the calculated order and structure."}, "notes": ["In the calculated order, spins are opposed in half of the Co–Co pairs at 5.68 Å and in all at 8.04 Å. The real crystal's pattern can be another.", "The values leave out spin–orbit coupling.", "The remaining notes are on the crystal's structure and ground state.", "In our tests on oxides, the gap in r²SCAN with a U missed measured ones by 0.5 eV on average, and was about as often too wide as too narrow.", "r²SCAN+U can choose the wrong magnetic order, or give one to a crystal that really has none.", "With a U, an order of the d orbitals can distort a crystal far more than it really does."], "values": {"is_altermagnet": false, "largest_spin_moment_within_a_sphere_μB": 2.63}, "structure": {"cell": {"a": 5.68, "c": 13.939}, "sites": [["Ba", "3a", 0, 0, 0], ["Sr", "3a", 0, 0, 0.4983], ["Co", "3a", 0, 0, 0.7494], ["W", "3a", 0, 0, 0.2495], ["O", "9b", 0.1591, 0.8409, 0.3295], ["O", "9b", 0.1741, 0.8259, 0.8365]], "relaxed_in": "r²SCAN+U (U = 2.3 eV on Co and 3 eV on W)", "starting_structure": "a calculated one from the Materials Project"}, "ground_state": {"method": "r²SCAN+U", "program": "dft", "energy_above_hull_meV_per_atom": 12, "magnetic_order": "antiferromagnetic"}, "notes_on_the_results": {"notes": ["It isn't an altermagnet, since a translation takes one spin's atoms to the other's, which makes the two spins' bands the same at every k-point. None of the orders that were searched is one.", "The remaining notes are on the crystal's structure and ground state.", "The crystal's structure is within 0.1 Å of space group F-43m.", "The crystal's relaxation began in space group F-43m with 10 atoms in the primitive cell, and didn't keep that symmetry."]}}